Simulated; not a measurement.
{"formula": "Mn3Al2Si3O12", "space_group": "Ia-3d", "property": "relaxed structure and ground state", "method": {"name": "MS2", "program": "VASP 6.6.1", "in_general": "The crystal is relaxed with density functional theory in VASP, a plane-wave PAW code, using MS2, a meta-GGA functional, with spin. DFT starts from a learned potential's guess (PET-MAD or PET-OMat) where that lies near the starting structure, and from the starting structure too where the guess goes far. A few collinear magnetic orders are tried wherever a moment survives, and the relaxation keeps the starting symmetry unless such an order lowers it. All this is at 0 K, for perfectly ordered crystals, without zero-point energy, spin–orbit coupling, a Hubbard U or long-range dispersion forces. VASP gives the energies, forces and stresses, and our own optimiser moves the atoms and the cell, with the stress corrected for the finite cutoff. In our tests, runs on one structure settled in states up to 0.17 eV per atom apart, and volumes were up to 8% too small."}, "structure": {"cell": {"a": 11.597}, "sites": [["Mn", "24c", 0.125, 0, 0.25], ["Al", "16a", 0, 0, 0], ["Si", "24d", 0.375, 0, 0.25], ["O", "96h", 0.0348, 0.0479, 0.6521]], "relaxed_in": "MS2", "starting_structure": "a measured one from the Crystallography Open Database", "before_relaxation": {"space_group": "Ia-3d", "cell": {"a": 11.615}, "sites": [["Mn", "24c", 0.125, 0, 0.25], ["Al", "16a", 0, 0, 0], ["Si", "24d", 0.375, 0, 0.25], ["O", "96h", 0.0348, 0.0479, 0.6523]]}}, "values": {"volume_Å3_per_atom": 9.75, "density_g_per_cm3": 4.22, "formation_energy_eV_per_atom": -2.553, "band_gap_eV": 3.17, "least_direct_gap_eV": 3.22, "magnetic_order": "antiferromagnetic", "net_spin_moment_μB_per_formula_unit": 0.0, "largest_atomic_spin_moment_μB": 4.28}, "measured": ["Measured at 298 K: a = 11.615 Å (Rodehorst et al., American Mineralogist 87, 542, 2002; COD 9002692). The relaxed volume is 0.5% smaller. In the measured cell, the relaxed fractional coordinates put every atom within 0.01 Å of its measured place."], "notes_on_the_results": {"notes": ["Relaxed Mn₃Al₂Si₃O₁₂: space group Ia-3d, 80 atoms in the primitive cell, 9.75 Å³ per atom, 4.22 g/cm³", "Neighbours: Mn has 8 O (4 at 2.24 and 4 at 2.40 Å). Al has 6 O at 1.89 Å [AlO₆ octahedron]. Si has 4 O at 1.64 Å [SiO₄ tetrahedron, angles 101 to 114°]. O has 1 Si at 1.64 Å, 1 Al at 1.89 Å (Si–O–Al 133°) and 2 Mn at 2.24 and 2.40 Å. The shortest Mn–Si distance is 2.90 Å, Mn–Al 3.24 Å, Al–Si 3.24 Å, Mn–Mn 3.55 Å and Si–Si 3.55 Å.", "Formation energy: −2.553 eV per atom, from antiferromagnetic distorted δ-Mn (space group I4/mmm, not its usual form), fcc Al (space group Fm-3m), Si (space group Fd-3m) and O₂ molecules.", "Magnetism: antiferromagnetic, with no net moment. Spins are opposed in 2/3 of the Mn–Mn pairs at 3.55 Å. The moments within atomic spheres, whose radii are about 0.4 of each atom's shortest bond and so grow with it, are Mn ±4.28; O ±0.04 and 0.00 μB. A doubled cell would be over our limit of 80 atoms, so spins that are one cell apart were parallel in every start.", "This is the lowest state found from six collinear starts. On the structure relaxed from parallel spins, rougher runs with fewer k-points give the states these energies in meV per Mn, by the share of Mn–Mn pairs that are opposed: this order (2/3 at 3.55 Å, 1/3 at 5.42 Å and all at 5.80 Å), −9.6; half at 3.55 Å, half at 5.42 Å and none at 5.80 Å, −8.1; 2/3 at 3.55 Å, 2/3 at 5.42 Å and none at 5.80 Å, −7.8; half at 3.55 Å, half at 5.42 Å and all at 5.80 Å, −5.8; parallel, 0. With the full k-points, and relaxed only where that promised a gain, this state lies 9.6 meV per Mn below parallel spins. Relaxing this order promised next to no gain, so its structure is the one to which the parallel start relaxed. The list leaves out further states, from −2.6 up.", "Band gap (MS2): 3.17 eV, indirect, from N to Γ. The least direct gap is 3.22 eV, at Γ."]}, "run_times": {"this_calculation": ["The learned potential PET-OMat, first guess at the structure, which DFT may not use (80 atoms): 19 s on 4 vCPUs (Intel Xeon).", "VASP, MS2 single point, 10 runs (80 atoms, spin-polarised): from 18 min (2×2×2 k-mesh, light settings) to 78 min (3×3×3 k-mesh) on 16 vCPUs, summing to 6.1 h.", "The learned potential PET-OMat, finite-difference Hessian to precondition DFT's relaxation (80 atoms): 12 s on 4 vCPUs (Intel Xeon).", "VASP, MS2 relaxation (80 atoms, 2×2×2 k-mesh, spin-polarised, 3 steps): 49 min on 32 vCPUs (AMD EPYC).", "VASP, MS2 single point with band energies (80 atoms, 3×3×3 k-mesh, bands at 24 k-points, spin-polarised): 91 min on 32 vCPUs (AMD EPYC).", "Together these used 172 vCPU-hours."]}}